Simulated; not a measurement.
{"property": "the formation energy and dipole of a step, from a vicinal face", "crystal": "bcc Mo", "terrace": "(110)", "step": "the step along [1-10]", "vicinal_face": "(7 7 -2)", "PBEsol_sizes_ang": {"terraces' width": 10.95, "step's period": 4.42, "step's height": 2.21}, "series": ["The step along [1-10] on Mo(110), by the terraces' width", "The step along [1-10] between (110) terraces, on the (7 7 -2) faces of bcc crystals, by the crystal"], "method": "Plane-wave PAW DFT in VASP 6.6.1, in r²SCAN+rVV10, PBEsol, RPBE and LDA, with the dataset Mo_pv (made for PBE), a cutoff of 400 eV and 0.3 eV of first-order Methfessel–Paxton smearing, from which the energies are extrapolated to none. In rVV10, b is 11.95. PBEsol relaxed the atoms, keeping their symmetry, until no force passed 0.006 eV/Å, with rough real-space projectors and 16 k-points in the whole zone. Each method's energy is a single point on that structure, stretched to the method's own bulk lattice, on 80 k-points in PBEsol and as dense a mesh in the others. Each slab's energy includes a small correction for the truncation of its Ewald sum. The runs have no spin. There is no spin–orbit, zero-point or thermal term. No reconstruction was tried, though some real faces and edges have one.", "definitions": "A vicinal face is a regular staircase of terraces and steps, each one layer high. The step's energy is the face's energy less that of its terraces, for each period or length of step, so it includes the steps' interaction at this spacing. The terraces' part is read from a straight line through the energies of relaxed flat slabs of 4 to 12 layers, whose single points have 1525 k-points, at as many Mo atoms for the area projected on the terrace. That fit, and the mean that gives the terrace's work function, weight the thicker slabs more. The dipole is the fall in the work function from the flat terrace's, times the face's area for each period of step and the vacuum's permittivity, and is positive with its positive end outward. Each slab was cut from the bulk crystal with a centre of inversion, so that its two faces are alike, and no atom is held. Lengths are in Å, and atoms are listed from the outermost in. Neighbours are those within 3.25 Å as cut. An atom's move and the mean change in its distances to them are from the slab as cut. Its d centre is the mean energy of its filled d states, relative to the Fermi level.", "known_errors": "This method missed our check against 13 measured step energies, some of which are free energies at high temperature. r²SCAN+rVV10's median error was 17% (PBEsol 11%, LDA 14%, RPBE 41%), within our mark of 20%, but only 61% of clearly different pairs came in the right order, where we asked for 80%. Its eight values on Cu, Ag, Pt and Pb were all within 20%, and two on TiN(100) within 31%. On Nb(110) it was five times the measured value, whose surface probably held oxygen. Its dipoles were 28% under the measured one on Cu(111), and 76% under on Pt(111). In PBEsol tests, steps' energies on Cu(111), Cu(100), Ru(0001), Mo(110) and Ir(111) stayed within ±1.5% in slabs 16 to 24 Å thick. Al's were up to 17% higher at 18 Å than at 24 Å with a denser k-mesh and wider smearing, and their dipoles were up to 3.5 times as large, or of the other sign. From 24 to 36 Å, four of Al's then stayed within ±3%, though their dipoles still moved by 10 to 28%. One on Ir(110) varied by ±9% from 18 to 30 Å, one on Pb(100) by ±10% from 18 to 24 Å, and one on Pb(111) by ±13% from 18 to 36 Å. On wide terraces of Cu and Ag, a k-mesh 1.7 times as dense each way moved them by 1 to 3%. Relaxing in each method moved those on Cu, Ru, Mo and TiN(100) by at most 0.5%. None of 13 steps found a lower structure when shaken in a cell twice as long.", "step_energy_meV_per_period": {"r²SCAN+rVV10": 880, "PBEsol": 842, "RPBE": 717, "LDA": 850}, "step_energy_meV_per_ang": {"r²SCAN+rVV10": 197.5, "PBEsol": 190.3, "RPBE": 159.8, "LDA": 193.1}, "agreement": "The methods agree on its sign, and their range is 20% of their mean.", "changes_in_PBEsol's_energy_per_period_in_numerical_checks": {"a slab about 13 Å thick in place of 18": "+31 meV (4%)", "a k-mesh about 1.25 times as coarse each way": "-1 meV (0%)", "the two flat slabs of the nearest thicknesses in place of the line through all": "-1 meV (0%)"}, "trial_with_spin": "In r²SCAN+rVV10, on the relaxation's k-mesh and begun with 1 μB on each transition-metal atom, the thinner slab kept no moment over 0.05 μB.", "vicinal_face's_surface_energy_J_per_m2": {"r²SCAN+rVV10": 3.572, "PBEsol": 3.346, "RPBE": 2.817, "LDA": 3.444}, "vicinal_face's_work_function_eV": {"r²SCAN+rVV10": 4.4, "PBEsol": 4.38, "RPBE": 4.12, "LDA": 4.58}, "step_dipole_debye_per_period": {"r²SCAN+rVV10": 0.385, "PBEsol": 0.362, "RPBE": 0.353, "LDA": 0.35}, "change_in_PBEsol's_dipole_on_the_thinner_slab": "+0.000 debye (0%)", "in_PBEsol": {"missing_neighbours_per_period_beyond_the_terraces'": 4.0, "estimate_from_the_terrace's_energy_and_square_roots_of_neighbour_counts_meV_per_period": 1544, "fall_in_the_step's_energy_by_relaxation_meV_per_period": 334, "slab": {"face": "(7 7 -2)", "atoms": {"Mo": 57}, "thickness_in_the_terrace's_layers": 8.1, "cell_ang": [[4.424, 0.0, 0.0], [0.0, 11.169, 0.0], [0.0, 0.0, 29.3]], "upper_face's_atoms_that_lack_neighbours": ["Mo at 0.00 9.31 23.11; 7 neighbours; moved by +0.00 -0.10 -0.21; bonds -4.1%; d centre -2.06 eV", "Mo at 2.21 7.88 22.86; 9 neighbours; moved by +0.00 -0.01 -0.15; bonds -2.3%; d centre -2.39 eV", "Mo at 0.00 6.30 22.59; 10 neighbours; moved by +0.00 -0.05 -0.11; bonds -1.6%; d centre -2.38 eV", "Mo at 2.21 4.84 22.31; 10 neighbours; moved by +0.00 +0.02 -0.08; bonds -1.3%; d centre -2.30 eV", "Mo at 0.00 3.27 21.99; 10 neighbours; moved by +0.00 -0.01 -0.10; bonds -1.3%; d centre -2.33 eV", "Mo at 2.21 1.78 21.72; 10 neighbours; moved by +0.00 +0.03 -0.06; bonds -1.1%; d centre -2.29 eV", "Mo at 0.00 0.20 21.47; 11 neighbours; moved by +0.00 -0.02 +0.00; bonds -0.7%; d centre -2.50 eV", "Mo at 2.21 9.90 21.22; 13 neighbours; moved by +0.00 +0.04 +0.06; bonds -0.9%; d centre -2.68 eV"]}}, "terrace's_surface_energy_J_per_m2": {"r²SCAN+rVV10": 3.357, "PBEsol": 3.135, "RPBE": 2.643, "LDA": 3.23}, "terrace's_work_function_eV": {"r²SCAN+rVV10": 4.69, "PBEsol": 4.66, "RPBE": 4.38, "LDA": 4.85}, "bulk_lattices_ang": {"r²SCAN+rVV10": {"a": 3.149}, "PBEsol": {"a": 3.128}, "RPBE": {"a": 3.174}, "LDA": {"a": 3.113}}, "run_times": ["r²SCAN+rVV10 fit of a bulk lattice, in VASP (1 atoms): 108 s on 16 vCPUs (AMD EPYC).", "PBEsol fit of a bulk lattice, in VASP (1 atoms): 34 s on 16 vCPUs (AMD EPYC).", "RPBE fit of a bulk lattice, in VASP (1 atoms): 27 s on 16 vCPUs (Intel Xeon).", "LDA fit of a bulk lattice, in VASP (1 atoms): 26 s on 16 vCPUs (Intel Xeon).", "PBEsol relaxation of a slab, in VASP, 2 runs (41 to 57 atoms): 802 to 1,805 s each on 32 vCPUs (AMD EPYC).", "r²SCAN+rVV10 single point of a slab, in VASP, 2 runs (41 to 57 atoms): 961 to 6,509 s each on 32 vCPUs (AMD EPYC).", "PBEsol relaxation of a slab, in VASP, 9 runs (4 to 12 atoms): 90 to 2,325 s each on 16 vCPUs (AMD EPYC).", "r²SCAN+rVV10 single point of a slab, in VASP, 9 runs (4 to 12 atoms): 275 to 2,699 s each on 16 vCPUs (AMD EPYC).", "PBEsol single point of a slab, in VASP, 3 runs (41 to 57 atoms): 1,174 to 2,759 s each on 32 vCPUs (AMD EPYC).", "PBEsol single point of a slab, in VASP, 9 runs (4 to 12 atoms): 87 to 1,060 s each on 16 vCPUs (AMD EPYC, Intel Xeon).", "RPBE single point of a slab, in VASP (57 atoms): 2,788 s on 32 vCPUs (AMD EPYC).", "RPBE single point of a slab, in VASP, 9 runs (4 to 12 atoms): 123 to 1,213 s each on 16 vCPUs (AMD EPYC, Intel Xeon).", "LDA single point of a slab, in VASP (57 atoms): 3,274 s on 32 vCPUs (AMD EPYC).", "LDA single point of a slab, in VASP, 9 runs (4 to 12 atoms): 108 to 1,365 s each on 16 vCPUs (AMD EPYC, Intel Xeon)."]}